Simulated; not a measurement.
{"formula": "(HNO3)(XeF2)", "space_group": "Pnma", "property": "phonon spectrum", "method": {"name": "harmonic phonons by finite displacements in r²SCAN+rVV10", "program": "The DFT code for the forces and phonopy 4.13 for the interpolation, with our own scripts for the force constants and sums", "known_error": "In our tests of r²SCAN on insulators without moments, the highest optical frequency at Γ, without any longitudinal shift, was typically 1.3% from the measured one (91 crystals) and the entropy at 298 K 1.2% (62), with nine in ten within about 6 and 4%, but one soft polar mode was 30% too low."}, "notes": ["The force constants are from frozen waves at 8 distinct wavevectors, on a superlattice that is at least 9 Å across.", "The LO–TO splitting is from Born charges and ε∞ found by perturbation theory with r²SCAN.", "The sums over the modes are given whether or not the crystal survives to each temperature, and leave out anharmonicity and thermal expansion.", "The low modes, which move whole molecules or free atoms against one another, weren't tested against measurement.", "An instability between the calculated wavevectors could be missed, as could a weak one to a uniform strain.", "The Debye temperature is that of a Debye spectrum with the same mean frequency, and can lie far from the usual one, which rests on the sound waves.", "The dispersion's lines are in the reciprocal axes of the conventional cell, and run from Γ up to the wave that doubles the primitive cell. A point with * is interpolated, which is least sure for the lowest branches, and can make a real mode imaginary. At ζ = 0 the longitudinal modes have their shift for that direction. On a superlattice under 10 Å across, a low mode with * can be off by half or more, as one was in our test of HfVGe. Only the lowest and the highest modes are listed, and … stands for the rest.", "Wavevectors q are in the reciprocal axes of the conventional cell.", "The values leave out spin–orbit coupling.", "The remaining notes are on the crystal's structure and ground state.", "In a crystal of molecules, the gap in r²SCAN+rVV10 was typically 35 to 45% narrower than by G₀W₀ in our tests."], "caution": "Some of these results are doubtful; see the notes after them.", "structure": {"cell": {"a": 17.206, "b": 5.517, "c": 4.696}, "sites": [["Xe", "4c", 0.0832, 0.25, 0.2192], ["N", "4c", 0.3252, 0.25, 0.1868], ["H", "4c", 0.2573, 0.25, 0.5026], ["O", "4c", 0.2673, 0.25, 0.0388], ["O", "4c", 0.3146, 0.25, 0.4751], ["O", "4c", 0.3922, 0.25, 0.1116], ["F", "4c", 0.0103, 0.25, 0.8914], ["F", "4c", 0.1612, 0.25, 0.5537]], "relaxed_in": "r²SCAN+rVV10", "starting_structure": "a measured one from the Crystallography Open Database"}, "values": {"has_imaginary_modes": false, "highest_frequency_cm-1": 3312, "optical_frequencies_at_gamma_cm-1": [28, 35, 35, 37, 39, 47, 52, 54, 57, 59, 61, 65, 70, 72, 75, 76, 91, 93, 103, 104, 106, 110, 112, 121, 121, 130, 134, 135, 136, 137, 138, 140, 142, 143, 145, 147, 151, 163, 170, 182, 187, 228, 229, 240, 241, 241, 241, 246, 254, 429, 449, 453, 458, 519, 522, 523, 536, 638, 639, 639, 639, 693, 693, 694, 694, 739, 739, 779, 779, 788, 788, 791, 791, 937, 937, 948, 949, 1301, 1301, 1317, 1318, 1405, 1406, 1407, 1416, 1677, 1693, 1695, 1708, 3250, 3252, 3272, 3312], "frequencies_at_zone_boundary_cm-1": {"q = (1/2, 0, 0)": [16, 16, 19, 19, 29, 29, 43, 43, 43, 43, 58, 58, 64, 64, 65, 65, 70, 70, 85, 85, 98, 98, 108, 108, 109, 109, 121, 121, 132, 132, 137, 137, 138, 138, 141, 141, 143, 143, 149, 149, 167, 167, 186, 186, 228, 228, 241, 241, 244, 244, 254, 254, 450, 450, 460, 460, 522, 522, 536, 536, 638, 638, 639, 639, 693, 693, 695, 695, 739, 739, 779, 779, 788, 788, 792, 792, 937, 937, 949, 949, 1301, 1301, 1318, 1318, 1406, 1406, 1415, 1415, 1694, 1694, 1709, 1709, 3251, 3251, 3312, 3312], "q = (0, 0, 1/2)": [20, 20, 32, 32, 50, 50, 53, 53, 61, 61, 62, 62, 73, 73, 83, 83, 84, 84, 95, 95, 103, 103, 111, 111, 112, 112, 113, 113, 130, 130, 134, 134, 146, 146, 148, 148, 151, 151, 154, 154, 156, 156, 157, 157, 225, 225, 236, 236, 253, 253, 255, 255, 441, 441, 457, 457, 528, 528, 529, 529, 633, 633, 634, 634, 686, 686, 686, 686, 759, 759, 759, 759, 792, 792, 793, 793, 963, 963, 965, 965, 1343, 1343, 1344, 1344, 1387, 1387, 1388, 1388, 1707, 1707, 1708, 1708, 3255, 3255, 3258, 3258], "q = (1/2, 0, 1/2)": [21, 21, 32, 32, 50, 50, 55, 55, 57, 57, 62, 62, 74, 74, 83, 83, 84, 84, 95, 95, 103, 103, 111, 111, 112, 112, 113, 113, 130, 130, 134, 134, 148, 148, 148, 148, 150, 150, 155, 155, 156, 156, 156, 156, 225, 225, 236, 236, 254, 254, 254, 254, 441, 441, 456, 456, 528, 528, 530, 530, 633, 633, 633, 633, 686, 686, 686, 686, 758, 758, 759, 759, 792, 792, 792, 792, 963, 963, 965, 965, 1343, 1343, 1344, 1344, 1387, 1387, 1388, 1388, 1707, 1707, 1708, 1708, 3255, 3255, 3257, 3257], "q = (0, 1/2, 0)": [26, 26, 33, 33, 43, 43, 43, 43, 55, 55, 67, 67, 68, 68, 75, 75, 87, 87, 95, 95, 98, 98, 98, 98, 122, 122, 122, 122, 122, 122, 127, 127, 132, 132, 138, 138, 147, 147, 151, 151, 173, 173, 180, 180, 229, 229, 237, 237, 243, 243, 252, 252, 437, 437, 443, 443, 517, 517, 519, 519, 638, 638, 638, 638, 694, 694, 694, 694, 773, 773, 775, 775, 791, 791, 791, 791, 943, 943, 943, 943, 1309, 1309, 1309, 1309, 1405, 1405, 1407, 1407, 1681, 1681, 1685, 1685, 3259, 3259, 3265, 3265], "q = (1/2, 1/2, 0)": [28, 28, 28, 28, 45, 45, 45, 45, 60, 60, 60, 60, 72, 72, 72, 72, 92, 92, 92, 92, 98, 98, 98, 98, 121, 121, 121, 121, 125, 125, 125, 125, 136, 136, 136, 136, 149, 149, 149, 149, 177, 177, 177, 177, 232, 232, 232, 232, 249, 249, 249, 249, 440, 440, 440, 440, 518, 518, 518, 518, 638, 638, 638, 638, 694, 694, 694, 694, 774, 774, 774, 774, 791, 791, 791, 791, 943, 943, 943, 943, 1309, 1309, 1309, 1309, 1406, 1406, 1406, 1406, 1683, 1683, 1683, 1683, 3262, 3262, 3262, 3262], "q = (0, 1/2, 1/2)": [52, 52, 53, 53, 58, 58, 59, 59, 68, 68, 72, 72, 86, 86, 88, 88, 95, 95, 96, 96, 102, 102, 104, 104, 115, 115, 118, 118, 126, 126, 131, 131, 141, 141, 142, 142, 148, 148, 152, 152, 155, 155, 160, 160, 227, 227, 228, 228, 255, 255, 257, 257, 445, 445, 446, 446, 525, 525, 525, 525, 633, 633, 633, 633, 686, 686, 686, 686, 764, 764, 764, 764, 792, 792, 792, 792, 960, 960, 960, 960, 1337, 1337, 1337, 1337, 1387, 1387, 1387, 1387, 1706, 1706, 1707, 1707, 3254, 3254, 3256, 3256], "q = (1/2, 1/2, 1/2)": [54, 54, 54, 54, 57, 57, 57, 57, 70, 70, 70, 70, 87, 87, 87, 87, 95, 95, 95, 95, 103, 103, 103, 103, 116, 116, 116, 116, 128, 128, 128, 128, 142, 142, 142, 142, 151, 151, 151, 151, 157, 157, 157, 157, 228, 228, 228, 228, 256, 256, 256, 256, 446, 446, 446, 446, 525, 525, 525, 525, 633, 633, 633, 633, 686, 686, 686, 686, 764, 764, 764, 764, 792, 792, 792, 792, 960, 960, 960, 960, 1337, 1337, 1337, 1337, 1387, 1387, 1387, 1387, 1706, 1706, 1706, 1706, 3255, 3255, 3255, 3255]}, "dispersion_cm-1": {"(ζ, 0, 0)": {"ζ = 0": [0, 0, 0, 28, 35, 35, 37, 39, 47, 52, 54, 57, 59, 61, 65, 70, 72, "…", 1709, 3250, 3252, 3312, 3312], "ζ = 1/4*": [8, 10, 15, 23, 28, 37, 38, 41, 46, 47, 54, 61, 62, 62, 64, "…", 1709, 3251, 3252, 3312, 3312], "ζ = 1/2": [16, 16, 19, 19, 29, 29, 43, 43, 43, 43, 58, 58, 64, 64, 65, 65, 70, 70, 85, 85, 98, 98, 108, 108, 109, 109, 121, 121, 132, 132, "…", 1415, 1415, 1694, 1694, 1709, 1709, 3251, 3251, 3312, 3312]}, "(0, ζ, 0)": {"ζ = 0": [0, 0, 0, 28, 35, 35, 37, 39, 47, 52, 54, 57, 59, 61, 65, 70, 73, "…", 1708, 3250, 3252, 3272, 3312], "ζ = 1/4*": [13, 24, 28, 34, 36, 39, 43, 44, 48, 57, 61, 64, 66, 66, 67, "…", 1695, 3252, 3255, 3268, 3289], "ζ = 1/2": [25, 25, 33, 33, 43, 43, 43, 43, 55, 55, 67, 67, 68, 68, 75, 75, 87, 87, 95, 95, 98, 98, 98, 98, 122, 122, 122, 122, 122, 122, "…", 1407, 1407, 1681, 1681, 1685, 1685, 3259, 3259, 3265, 3265]}, "(0, 0, ζ)": {"ζ = 0": [0, 0, 0, 28, 35, 35, 37, 39, 47, 52, 54, 57, 59, 61, 65, 70, 72, "…", 1708, 3250, 3253, 3272, 3312], "ζ = 1/4*": [8, 29, 33, 33, 34, 39, 42, 52, 53, 57, 58, 63, 67, 69, 77, "…", 1703, 3251, 3254, 3265, 3277], "ζ = 1/2": [20, 20, 32, 32, 50, 50, 53, 53, 61, 61, 62, 62, 73, 73, 83, 83, 84, 84, 95, 95, 103, 103, 111, 111, 112, 112, 113, 113, 130, 130, "…", 1388, 1388, 1707, 1707, 1708, 1708, 3255, 3255, 3258, 3258]}}, "density_of_states": {"bin_width_cm-1": 200, "percent_of_modes": [46, 8, 8, 17, 4, 0, 7, 2, 4, 0, 0, 0, 0, 0, 0, 0, 4]}, "mean_frequency_cm-1": 587, "mean_frequency_by_element_cm-1": {"Xe": 109, "N": 924, "H": 1722, "O": 475, "F": 258}, "debye_temperature_of_the_mean_frequency_K": 1126, "widest_gap_cm-1": 1541, "branch_groups": [{"branches": 44, "range_cm-1": [0, 189], "kinetic_energy_percent": {"O": 47, "F": 23, "Xe": 23}}, {"branches": 8, "range_cm-1": [225, 257], "kinetic_energy_percent": {"F": 84, "Xe": 11}}, {"branches": 4, "range_cm-1": [429, 462], "kinetic_energy_percent": {"F": 88, "Xe": 11}}, {"branches": 4, "range_cm-1": [517, 553], "kinetic_energy_percent": {"F": 88, "Xe": 12}}, {"branches": 4, "range_cm-1": [633, 639], "kinetic_energy_percent": {"O": 79, "H": 11}}, {"branches": 4, "range_cm-1": [686, 695], "kinetic_energy_percent": {"O": 97}}, {"branches": 4, "range_cm-1": [739, 779], "kinetic_energy_percent": {"H": 60, "N": 26, "O": 14}}, {"branches": 4, "range_cm-1": [788, 793], "kinetic_energy_percent": {"N": 52, "H": 35, "O": 13}}, {"branches": 4, "range_cm-1": [937, 965], "kinetic_energy_percent": {"O": 69, "N": 30}}, {"branches": 4, "range_cm-1": [1301, 1344], "kinetic_energy_percent": {"O": 55, "N": 44}}, {"branches": 4, "range_cm-1": [1387, 1416], "kinetic_energy_percent": {"H": 68, "O": 21, "N": 10}}, {"branches": 4, "range_cm-1": [1677, 1709], "kinetic_energy_percent": {"N": 59, "O": 23, "H": 18}}, {"branches": 4, "range_cm-1": [3250, 3312], "kinetic_energy_percent": {"H": 94}}], "zero_point_energy_meV_per_atom": 109.1, "vibrational_free_energy_meV_per_atom": {"50 K": 108, "100 K": 105, "200 K": 90, "298 K": 68, "600 K": -30, "1000 K": -209}, "vibrational_entropy_J_per_K_mol_atoms": {"50 K": 4.0, "100 K": 9.8, "200 K": 18.3, "298 K": 24.3, "600 K": 37.3, "1000 K": 48.3}, "isochoric_heat_capacity_J_per_K_mol_atoms": {"50 K": 6.2, "100 K": 10.4, "200 K": 14.0, "298 K": 16.4, "600 K": 20.4, "1000 K": 22.5}, "isochoric_specific_heat_at_298_K_J_per_g_K": 0.565, "mean_on_site_force_constant_N_per_m": {"Xe": 210, "N": 962, "H": 247, "O": 455, "F": 104}, "rms_displacement_along_one_axis_at_298_K_Å": {"Xe": 0.16, "N": 0.165, "H": 0.213, "O": 0.198, "F": 0.191}, "rms_displacement_along_one_axis_at_0_K_Å": {"Xe": 0.047, "N": 0.065, "H": 0.135, "O": 0.082, "F": 0.077}, "rms_displacement_by_axis_at_298_K_Å": {"Xe": {"a": 0.143, "b": 0.167, "c": 0.17}, "N": {"a": 0.147, "b": 0.174, "c": 0.173}, "H": {"a": 0.186, "b": 0.246, "c": 0.203}, "O": {"a": 0.161, "b": 0.238, "c": 0.187}, "F": {"a": 0.172, "b": 0.21, "c": 0.188}}}, "ground_state": {"method": "r²SCAN+rVV10", "program": "dft", "energy_above_hull_meV_per_atom": 136, "magnetic_order": "none"}, "notes_on_the_results": {"notes": ["The optical frequencies at Γ are without the shift of the longitudinal modes, which takes none above the highest.", "The zone's boundary is listed only where a wave doubles the cell. The softest mode there has 57% of its kinetic energy on Xe, 20% on O and 17% on F, and moves the atoms mostly along b.", "The displacements are rough, since they rest on long waves that slide layers, chains or molecules past one another."]}, "run_times": {"this_property": ["r²SCAN+rVV10 single point, 129 runs: from 9 s (32 atoms, 64 k-points) to 93 s (64 atoms, 32 k-points) on 16 vCPUs, summing to 91 min.", "r²SCAN DFPT permittivity and Born charges with their ground state (32 atoms, 24 k-points, further k-points of its own for the field's response): 24 s on 16 vCPUs (Intel Xeon).", "phonopy, phonon spectrum and thermal properties from given force constants (32 atoms): 14 s on 4 vCPUs (Intel Xeon).", "phonopy, phonon density of states from given force constants (32 atoms): 2 s on 4 vCPUs (Intel Xeon).", "phonopy, phonon dispersion from given force constants (32 atoms): 2 s on 4 vCPUs (Intel Xeon).", "Together these used 24 vCPU-hours."]}}